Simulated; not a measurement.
{"formula": "Pd2CuSn", "space_group": "Fm-3m", "property": "plasma frequency and Fermi velocity", "method": {"name": "r²SCAN", "program": "The DFT code and BoltzTraP2 26.3.1", "known_error": "In our tests on 28 metals, its plasma frequencies missed the measured ones by 13% in the median and were mostly too high, most of all in the magnets Fe and FeSn, at 1.7 and 2.6 times the measured."}, "notes": ["BoltzTraP2 interpolated the bands from 120 irreducible k-points. The sums over the Fermi surface are at 300 K, without spin–orbit coupling. The plasma frequency is Drude's, unscreened. All electrons are taken to have one mean free path λ, which isn't calculated. Correlations that make electrons heavier are left out."], "structure": {"cell": {"a": 6.266}, "sites": [["Pd", "8c", 0.25, 0.25, 0.25], ["Cu", "4a", 0, 0, 0], ["Sn", "4b", 0.5, 0.5, 0.5]], "relaxed_in": "r²SCAN", "starting_structure": "a calculated one from the Alexandria database"}, "values": {"plasma_frequency_eV": 7.76, "rms_fermi_velocity_1e5_m_per_s": 9.89, "resistivity_times_mean_free_path_1e-16_ohm_m2": 8.08}, "ground_state": {"method": "r²SCAN", "program": "dft", "energy_above_hull_meV_per_atom": 11, "magnetic_order": "none"}, "notes_on_the_results": {"notes": ["On their own k-mesh, these sums have 0.36 states per eV and atom at the Fermi level."]}, "run_times": {"this_property": ["r²SCAN single point with band energies, 3 runs (4 atoms, 9×9×9 k-mesh): from 5 s (bands at 56 k-points) to 11 s (bands at 320 k-points) on 4 vCPUs (AMD EPYC), summing to 23 s.", "BoltzTraP2, band interpolation and Boltzmann transport, 2 runs (4 atoms, 3 bands): 10 s (56 irreducible k-points) and 11 s (120 irreducible k-points) on 4 vCPUs (AMD EPYC).", "Together these used 2.9 vCPU-minutes."]}}